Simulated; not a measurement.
{"fragment": "MoH(cyclo[CCHCHCHCH])(CO)3", "formula": "MoC8H5O3", "face": "Mo(110)", "about": "Part of a network of reactions for the thermal atomic layer deposition of Mo on itself. The slab was cut from the crystal at rev-vdW-DF2's lattice (a = 3.149 Å), and is 6.7 Å thick, with its lowest 50% of atoms held. In rev-vdW-DF2's tests of this slab with Cl, CO and an adatom, a finer k-mesh than the energies' moved an energy of adsorption by up to 0.03 eV (1.5%), a wider cell (where the site was the same) by 0.02 eV (0.8%), and more held layers by 0.02 eV (0.9%), where the percentages are of those energies' mean size. ", "method": "Plane-wave PAW DFT. rev-vdW-DF2 made the structures and vibrations, from starts that learned potentials proposed, and r²SCAN+rVV10, optB88-vdW and RPBE are single points on those structures. optB88-vdW is close kin to rev-vdW-DF2, so their agreement shows little, and RPBE has no dispersion, so it binds large fragments too weakly. A star marks what is adsorbed. Each fragment is alone in its cell on a clean face, where a film that grows is crowded and rough. Energies are electronic, with no zero-point energy unless they say so. The slab is Mo100, with its lowest 50 atoms held, in a cell of 1.75 nm² by 25 Å, with a dipole correction. Its k-mesh is 2×2 shifted for structures and 3×3 for energies, which are extrapolated from a Gaussian smearing of 0.2 eV. Each energy had a search for lower electronic states. rev-vdW-DF2's also tested for a magnet, and the other methods have spin only where it found one. Free molecules and solids were relaxed in rev-vdW-DF2 too, in cells and meshes of their own, and each method has one cutoff for them and the slab. Atoms count as bonded within 1.22 times the sum of their covalent radii plus 0.1 Å, and hollows of different stacking aren't told apart. Wavenumbers are with the slab held still, so by the reduced mass the stretch of a bond to one of its atoms is too low, by up to about half where that atom is much the lighter.", "search": "The learned potential PET-MAD relaxed 112 starts, which were made by docking it at random sites. It then tried 96 changes to the lowest. Another learned potential relaxed 144 more starts. DFT relaxed 5 of the proposed structures.", "known_errors": ["Against 9 binding energies of H, O and small molecules on Ru, Rh and Ir, derived from measurements, the mean absolute error was 0.33 eV (29% of the mean size) in rev-vdW-DF2, 0.49 (43%) in r²SCAN+rVV10, 0.33 (29%) in optB88-vdW and 0.29 (25%) in RPBE. In rev-vdW-DF2, all of them were too strong. RPBE's error is mostly that of NH₃ and two alkanes, which it binds too weakly or not at all. In rev-vdW-DF2, 7 differences between them of over 0.2 eV (0.61 on average) were 25% off, and 100% had the right sign. So rev-vdW-DF2 missed our pass mark (0.2 eV and 25%, with differences under 50% off and 85% right in sign). Trends between faces are barely tested. No measured case had a halogen, a precursor or a large ligand, or was on Mo or a compound.", "In all 26 whole reactions that were checked against tabulated enthalpies (of metal halides, carbonyls and RuO₄), all four methods put the way from the gaseous precursor to the film too far uphill, by a mean 1.6 to 1.9 eV a molecule (47% to 57% of the mean size). Their spread doesn't show this error, and how it's shared among the steps is unknown.", "A random 75 early fragments were searched again, about three times as hard and from another seed. In rev-vdW-DF2 that found a state over 0.1 eV lower (3% of a mean formation energy) in 6 of them, by at most 0.8 eV. The larger ones among them had had about 50 to 65 starts on PET-MAD, where later ones have 112."], "first_starts_that_became_something_else_on_PET-MAD": {"Mo(cyclo[CCHCHCHCH])(CO)3* + H*": 18, "MoH(cyclo[CCHCHCHCH])(CO)2* + CO*": 13, "Mo(cyclo[C(CO)CHCHCHCH])(CO)2* + H*": 12, "Mo(cyclo[CCHCHCHCH])(CO)2* + CO* + H*": 7, "others": 26}, "formation_energy_eV": {"reaction": "Mo(solid) + 8 CH4(g) + 3 H2O(g) → MoH(cyclo[CCHCHCHCH])(CO)3* + 16.5 H2(g)", "rev-vdW-DF2": 6.57, "r²SCAN+rVV10": 7.64, "optB88-vdW": 6.55, "RPBE": 10.08, "range": "3.53 eV, 46% of their mean size (1.09 eV without RPBE)", "signs": "agree"}, "in_rev-vdW-DF2": {"bonded": "Mo to 4 Mo; C to 2 Mo (×2); C to 1 Mo (×3); C to 3 Mo (×2); O to 2 Mo; O to 1 Mo; H to 2 Mo", "bonds_to_the_slab_Å": {"Mo1–Mo(s)": [2.55, 2.62, 2.92, 2.94], "C2–Mo(s)": [2.35, 2.51], "C3–Mo(s)": [2.28, 2.65], "C5–Mo(s)": [2.35], "C7–Mo(s)": [2.39], "C9–Mo(s)": [2.36], "C11–Mo(s)": [2.17, 2.29, 2.37], "O12–Mo(s)": [2.14, 2.38], "C15–Mo(s)": [2.21, 2.33, 2.33], "O16–Mo(s)": [2.08], "H17–Mo(s)": [1.91, 2.11]}, "own_bonds_Å": {"Mo1–C2": 2.24, "C2–C3": 1.48, "C3–C5": 1.45, "C5–C7": 1.42, "C2–C9": 1.46, "C7–C9": 1.43, "Mo1–C11": 2.15, "C11–O12": 1.35, "Mo1–C13": 2.05, "C13–O14": 1.15, "Mo1–C15": 2.14, "C15–O16": 1.31, "Mo1–H17": 2.17}, "bader_charge_e": -2.96, "bader_charges_e": {"Mo1": 1.06, "C2": -0.41, "C3": -0.27, "C5": -0.16, "C7": -0.12, "C9": -0.17, "C11": -0.21, "O12": -1.07, "C13": 0.82, "O14": -1.1, "C15": -0.1, "O16": -1.07}, "work_function_eV": {"clean": 4.84, "with_it": 4.82}, "d_band_centre_of_the_bonded_atoms_when_clean_eV": -0.2, "largest_move_of_a_slab_atom_Å": 0.34, "wavenumbers_cm-1": "35 46 107 114 139 163 170 177 186 227 241 279 291 316 320 347 358 366 391 396 404 422 441 465 501 554 572 658 744 775 793 807 842 878 958 987 1018 1035 1056 1114 1166 1209 1243 1285 1346 1372 1961 2917 3060 3087 3114", "poses_and_their_eV_above_it_on_the_structures_mesh": [["Mo to 4 Mo; C to 2 Mo (×2); C to 1 Mo (×3); C to 3 Mo (×2); O to 2 Mo; O to 1 Mo; H to 2 Mo", 0.0], ["Mo to 4 Mo; C to 2 Mo (×2); C to 1 Mo (×3); C to 3 Mo (×2); O to 2 Mo (×2); H to 2 Mo", 0.05], ["Mo to 4 Mo; C to 2 Mo (×2); C to 1 Mo (×3); C to 3 Mo (×2); O to 1 Mo; H to 1 Mo", 0.08], ["Mo to 4 Mo; C to 1 Mo (×2); C to 2 Mo (×3); C to 3 Mo (×2); O to 2 Mo; H to 1 Mo", 0.26]], "structure_Å": "Mo1 0.00 0.00 1.93; C2 -0.06 2.24 2.04; C3 -1.22 3.16 2.09; H4 -2.26 2.84 2.23; C5 -0.75 4.49 2.42; H6 -1.39 5.34 2.66; C7 0.66 4.44 2.56; H8 1.30 5.27 2.86; C9 1.08 3.10 2.33; H10 2.10 2.74 2.49; C11 -2.10 -0.23 1.52; O12 -3.42 -0.09 1.78; C13 -0.03 0.20 3.97; O14 -0.04 0.39 5.11; C15 2.12 0.18 1.64; O16 3.21 0.68 2.15; H17 0.30 -2.08 1.38; Mo(s) -1.75 1.18 -0.08; Mo(s) -0.95 -1.54 0.04; Mo(s) 0.95 1.30 -0.05; Mo(s) 1.85 -1.39 0.11; Mo(s) 0.07 3.83 0.32; Mo(s) -2.73 3.75 0.00; Mo(s) -3.58 -1.40 0.09; Mo(s) -4.55 1.16 0.11; Mo(s) 3.65 1.11 0.16"}, "doubts": ["Some of these results are doubtful; see the notes after them."], "notes_on_the_results": {"doubts": ["It has a ring that lies on the slab, and holds its Mo by only one carbon, so it's well on the way to splitting.", "In DFT 1 of its 5 starts didn't stay whole, and the lowest of those became Mo(cyclo[CCHCHCHCH])(CO)3* + H*, so this minimum may be a high and short-lived one, whose energy is no guide to how strongly the face binds it."]}, "run_times": ["a search for a fragment's poses with the learned potential PET-MAD (117 atoms): 1,129 s on 16 vCPUs (AMD EPYC).", "relaxations with a learned potential, and not DFT (117 atoms): 41 s on one shared H100.", "rev-vdW-DF2 relaxation of a slab, 6 runs (100 to 117 atoms): 112 to 1,718 s each on 16 vCPUs (AMD EPYC, Intel Xeon).", "rev-vdW-DF2 single point on a slab, with a search for lower electronic states, 4 runs (100 to 117 atoms): 64 to 2,239 s each on 16 vCPUs (AMD EPYC, Intel Xeon).", "r²SCAN+rVV10 single point on a slab, with a search for lower electronic states, 2 runs (100 to 117 atoms): 253 to 626 s each on 16 vCPUs (AMD EPYC, Intel Xeon).", "optB88-vdW single point on a slab, with a search for lower electronic states, 2 runs (100 to 117 atoms): 78 to 249 s each on 16 vCPUs (AMD EPYC, Intel Xeon).", "RPBE single point on a slab, with a search for lower electronic states, 2 runs (100 to 117 atoms): 63 to 102 s each on 16 vCPUs (AMD EPYC).", "rev-vdW-DF2 force constants of an adsorbate by finite differences in the DFT code, 3 runs (117 atoms): 1,176 to 5,062 s each on 16 vCPUs (AMD EPYC, Intel Xeon)."]}